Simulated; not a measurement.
{"formula": "Na3ScRh2O6", "space_group": "C2/m", "property": "orbital make-up of the electronic states", "method": {"name": "r²SCAN, with Löwdin's projections of the states", "program": "our DFT code", "known_error": "In our tests on 61 crystals, our DFT code and VASP agreed within 0.05 eV on a centre and 1 point on a share nine times in ten, but another choice of orbitals often changes a share by 10 to 60% of itself, and typically moves a centre by 0.1 eV, or by 0.3 for an early metal's d and 0.7 for a metal's p."}, "notes": ["Our DFT code projects the states on free atoms' orbitals, made orthogonal by Löwdin's method, and our own script averages over energy, so counts and shares are approximate.", "A shell's centre is the mean energy of the middle 80% of its filled states, over all its element's atoms, and its marks are the means around their 10% and 90% points. Its count includes its share of the bonds, so a formally empty shell has one too.", "What a shell has below the lowest energy that is counted, as in the 2s bands of N, O and F, is left out, so its count can be short.", "Energies are from the valence-band top, and states are counted down to −12 eV. A shell may have gaps between its marks, so its centre is a mean and needn't be a level. Weight in a distant band can pull a mark far out, and the centre too.", "The shares of the highest filled and the lowest empty state are means over any states that are degenerate with them. Those within 0.3 eV can differ, since a flatter band nearby can outweigh that state.", "The rest of the states lies in shells that aren't named, such as most elements' outer s, or in no orbital, as between the atoms. Most metals' empty p shells aren't projected on, so their neighbours' counts and shares take in part of that weight.", "The d shell of Sc is wide enough to take in part of the neighbours' states, so its weight in the filled states can be too high.", "The remaining notes are on the crystal's structure and ground state.", "In our tests on compounds of Rh, Ir, Pd, Pt or Au with oxygen or a halogen, the gap in r²SCAN was typically 30 to 50% narrower than HSE06's, which may itself be too wide."], "structure": {"cell": {"a": 5.335, "b": 9.24, "c": 5.618, "beta": 108.37}, "sites": [["Na", "2a", 0, 0, 0], ["Na", "4g", 0, 0.3293, 0], ["Sc", "2d", 0, 0.5, 0.5], ["Rh", "4h", 0, 0.1666, 0.5], ["O", "4i", 0.2306, 0, 0.7093], ["O", "8j", 0.2384, 0.3305, 0.7078]], "relaxed_in": "r²SCAN", "starting_structure": "a calculated one from the Alexandria database"}, "values": {"filled_shells": {"Sc 3d": {"electrons_per_atom": 1.2, "centre_eV": -4.22, "lower_mark_eV": -5.8, "upper_mark_eV": -1.8}, "Rh 4d": {"electrons_per_atom": 7.4, "centre_eV": -2.31, "lower_mark_eV": -5.6, "upper_mark_eV": -0.2}, "O 2p": {"electrons_per_atom": 5.0, "centre_eV": -3.93, "lower_mark_eV": -5.7, "upper_mark_eV": -1.5}}, "shares_within_0.3_eV_of_the_valence_band_top_percent": {"Rh 4d": 68, "O 2p": 30, "the rest": 2}, "shares_within_0.3_eV_of_the_conduction_band_bottom_percent": {"Rh 4d": 59, "O 2p": 24, "Sc 3d": 2, "the rest": 15}, "shares_of_the_highest_filled_state_percent": {"Rh 4d": 66, "O 2p": 33, "the rest": 1}, "shares_of_the_lowest_empty_state_percent": {"Rh 4d": 61, "O 2p": 19, "Sc 3d": 2, "the rest": 18}}, "ground_state": {"method": "r²SCAN", "program": "our DFT code", "energy_above_hull_meV_per_atom": 7, "magnetic_order": "none"}, "run_times": {"this_property": ["Our DFT code, r²SCAN single point with density of states (12 atoms, 180 k-points, 1,859-point k-mesh for the density of states): 27 s on 16 vCPUs (Intel Xeon)."]}}